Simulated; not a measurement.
{"formula": "La2Pd4In3", "space_group": "Cmce", "property": "relaxed structure and formation energy", "method": {"name": "r²SCAN", "program": "dft", "known_error": "On alloys and other crystals with few anions or none in our tests, it missed measured formation enthalpies by 0.05 eV per atom and volumes by 1.5% on average. Its competing phases and elements may have used any of our builds. Put on one zero, their energies agreed within 0.13 meV per atom in nine of ten, but about one magnetic run in fifty ended in another state."}, "notes": ["A learned potential took the relaxation's first steps, and DFT finished it. No distortion of lower symmetry was looked for, except any that an order of spins or orbitals brings, so the crystal may be unstable against one.", "The hull is built from a list of measured and predicted phases of these elements, in the same method. Most of those were relaxed by a learned potential and then loosely by DFT, which in a few left the potential's cell as it was.", "In our tests the cohesive energies of 22 transition metals missed by 0.4 eV per atom on average, and a compound carries its elements' errors in proportion.", "The states at the Fermi level are averaged over about 0.1 eV.", "A label such as Pd1 counts that element's sites, in the structure's order.", "The formation energy is relative to double hcp La, fcc Pd (ferromagnetic in r²SCAN, unlike the real metal; the moments lower that metal by about 10 meV per Pd atom) and tetragonal In.", "Our list of phases has no other structure of this formula, so none was compared."], "structure": {"cell": {"a": 6.12, "b": 17.076, "c": 7.466}, "sites": [["La", "8f", 0, 0.1052, 0.4235], ["Pd", "8e", 0.25, 0.4267, 0.25], ["Pd", "8f", 0, 0.1671, 0.0207], ["In", "4a", 0, 0, 0], ["In", "8e", 0.25, 0.2636, 0.25]], "relaxed_in": "r²SCAN", "before_relaxation": {"source": "a calculated one from the Alexandria database", "space_group": "Cmce", "cell": {"a": 6.159, "b": 17.234, "c": 7.485}, "sites": [["La", "8f", 0, 0.1049, 0.421], ["Pd", "8e", 0.25, 0.4269, 0.25], ["Pd", "8f", 0, 0.1659, 0.0228], ["In", "4a", 0, 0, 0], ["In", "8e", 0.25, 0.2637, 0.25]]}}, "values": {"formation_energy_eV_per_atom": -0.791, "energy_above_hull_meV_per_atom": 34, "cohesive_energy_eV_per_atom": 4.29, "band_gap_eV": 0.0, "states_at_fermi_level_per_eV_per_atom": 0.63, "unenhanced_sommerfeld_coefficient_mJ_per_K2_per_mol_of_atoms": 1.49, "density_g_per_cm3": 8.92, "volume_Å3_per_atom": 21.67, "magnetic_order": "none", "dimensions_of_bonding": 3, "is_polar": false, "nearest_neighbours_Å": {"Pd–In": 2.72, "La–Pd": 2.93}, "neighbours": {"La": "8 Pd at 2.93 to 3.96 Å, 7 In at 3.37 to 3.65 Å and 3 La (1 at 3.77 and 2 at 4.01 Å)", "Pd1": "3 In (2 at 2.72 and 1 at 2.78 Å), 4 La (2 at 2.93 and 2 at 3.65 Å) and 4 Pd (2 at 3.00 and 2 at 3.06 Å)", "Pd2": "5 In (2 at 2.80, 2 at 2.83 and 1 at 2.86 Å), 2 Pd at 3.00 Å and 3 La (1 at 3.19 and 2 at 3.26 Å)", "In1": "6 Pd (4 at 2.72 and 2 at 2.86 Å) and 6 La (4 at 3.59 and 2 at 3.64 Å) [icosahedron]", "In2": "5 Pd (1 at 2.78, 2 at 2.80 and 2 at 2.83 Å), 2 In at 3.06 Å and 4 La (2 at 3.37 and 2 at 3.65 Å)"}, "lowest_mixture_of_other_formulas": [{"formula": "LaPd3In2", "space_group": "Pnma", "share_of_atoms": 0.667, "formation_energy_eV_per_atom": -0.795, "structure_is_by_analogy": true}, {"formula": "LaPdIn", "space_group": "P-62m", "share_of_atoms": 0.333, "formation_energy_eV_per_atom": -0.886, "structure_is_from": "OQMD"}], "energy_above_that_mixture_meV_per_atom": 34}, "notes_on_the_results": {"notes": ["The relaxed crystal is itself among the listed phases, one from Alexandria.", "No lower state came from starting with parallel spins."]}, "run_times": {"relaxation_and_ground_state": ["The learned potential PET-MAD, first guess at the structure, which DFT may not use (18 atoms): 12 s on 4 vCPUs (AMD EPYC).", "r²SCAN single point, 2 runs (18 atoms): 23 s (24 k-points, spin-polarised) and 48 s (96 k-points, light settings) on 4 vCPUs (Intel Xeon).", "r²SCAN single point, 3 runs (18 atoms): from 8 s (96 k-points, spin-polarised, light settings) to 10 s (216 k-points) on 16 vCPUs (AMD EPYC), summing to 28 s.", "r²SCAN relaxation (18 atoms, 120 k-points, 5 steps): 12 s on 16 vCPUs (AMD EPYC).", "r²SCAN single point with band energies (18 atoms, 144 k-points, bands at 116 k-points): 16 s on 16 vCPUs (AMD EPYC).", "Together these used 20 vCPU-minutes."]}}